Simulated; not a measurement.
{"formula": "Cs2NaGaF6", "space_group": "R-3m", "property": "infrared spectrum", "method": {"name": "r²SCAN, from the harmonic vibrations at Γ and the Born charges", "program": "dft", "known_error": "In our tests of r²SCAN on 200 measured infrared and Raman lines of 41 crystals, half of the frequencies were within 1.6% and nine in ten within 7%, soft ones worst, but no intensity was compared with a measurement."}, "notes": ["By symmetry, the optical modes are 7A1g + 9Eg, seen in Raman spectra alone; 8A2u + 10Eu, seen in infrared spectra alone; and 2A1u + 2A2g, seen in neither.", "Only a few kinds of bond are examined in naming a mode's motion, so it may also stretch others.", "The lines are at their harmonic, transverse frequencies. Stability away from Γ wasn't calculated. Intensities are areas, averaged over directions and for a mole of the formula as it's written. A relative one has the largest as 100, and is null where symmetry forbids the line. Brackets give the direction of the field that is absorbed. Only the main shares of the kinetic energy are given.", "The remaining notes are on the crystal's structure and ground state.", "The gap of a halide in r²SCAN is typically 25 to 35% too narrow, by our tests."], "caution": "Some of these results are doubtful; see the notes after them.", "structure": {"cell": {"a": 6.227, "c": 30.17}, "sites": [["Cs", "6c", 0, 0, 0.1278], ["Cs", "6c", 0, 0, 0.2818], ["Na", "6c", 0, 0, 0.403], ["Ga", "3a", 0, 0, 0], ["Ga", "3b", 0, 0, 0.5], ["F", "18h", 0.1411, 0.8589, 0.4621], ["F", "18h", 0.1458, 0.8542, 0.036]], "relaxed_in": "r²SCAN", "starting_structure": "a calculated one from the Materials Project"}, "values": {"infrared_active_lines": 18, "strongest_line_cm-1": 452, "its_intensity_km_per_mol": 450, "total_intensity_km_per_mol": 1790, "highest_polar_longitudinal_frequency_cm-1": 513, "lines": [{"frequency_cm-1": 55, "symmetry": "Eu (⊥ c)", "relative_intensity": 0, "raman_active": false, "kinetic_energy": "Cs 70%, F 16%"}, {"frequency_cm-1": 56, "symmetry": "Eg", "relative_intensity": null, "raman_active": true, "kinetic_energy": "Cs 80%, F 17%"}, {"frequency_cm-1": 60, "symmetry": "A1g", "relative_intensity": null, "raman_active": true, "kinetic_energy": "Cs 99%"}, {"frequency_cm-1": 65, "symmetry": "A2u (∥ c)", "relative_intensity": 2, "raman_active": false, "kinetic_energy": "Cs 92%"}, {"frequency_cm-1": 76, "symmetry": "A1g", "relative_intensity": null, "raman_active": true, "kinetic_energy": "Cs 99%"}, {"frequency_cm-1": 78, "symmetry": "Eg", "relative_intensity": null, "raman_active": true, "kinetic_energy": "Cs 99%"}, {"frequency_cm-1": 85, "symmetry": "A2u (∥ c)", "relative_intensity": 11, "raman_active": false, "kinetic_energy": "Cs 51%, F 27%, Ga 16%"}, {"frequency_cm-1": 95, "symmetry": "Eu (⊥ c)", "relative_intensity": 17, "raman_active": false, "kinetic_energy": "Cs 39%, F 34%, Ga 20%"}, {"frequency_cm-1": 95, "symmetry": "Eg", "relative_intensity": null, "raman_active": true, "kinetic_energy": "F 81%, Cs 18%", "motion": "turns GaF₆ groups"}, {"frequency_cm-1": 104, "symmetry": "A2g", "relative_intensity": null, "raman_active": false, "kinetic_energy": "F 100%", "motion": "turns GaF₆ groups"}, {"frequency_cm-1": 108, "symmetry": "Eu (⊥ c)", "relative_intensity": 17, "raman_active": false, "kinetic_energy": "F 39%, Cs 33%, Ga 27%", "motion": "shifts GaF₆ groups"}, {"frequency_cm-1": 114, "symmetry": "A2g", "relative_intensity": null, "raman_active": false, "kinetic_energy": "F 100%", "motion": "turns GaF₆ groups"}, {"frequency_cm-1": 126, "symmetry": "A2u (∥ c)", "relative_intensity": 0, "raman_active": false, "kinetic_energy": "F 49%, Ga 48%", "motion": "shifts GaF₆ groups"}, {"frequency_cm-1": 133, "symmetry": "Eg", "relative_intensity": null, "raman_active": true, "kinetic_energy": "F 92%", "motion": "turns GaF₆ groups"}, {"frequency_cm-1": 175, "symmetry": "A1u", "relative_intensity": null, "raman_active": false, "kinetic_energy": "F 100%", "motion": "bends GaF₆ groups"}, {"frequency_cm-1": 176, "symmetry": "Eu (⊥ c)", "relative_intensity": 2, "raman_active": false, "kinetic_energy": "F 96%", "motion": "bends GaF₆ groups"}, {"frequency_cm-1": 190, "symmetry": "A1u", "relative_intensity": null, "raman_active": false, "kinetic_energy": "F 100%", "motion": "bends GaF₆ groups"}, {"frequency_cm-1": 196, "symmetry": "Eu (⊥ c)", "relative_intensity": 22, "raman_active": false, "kinetic_energy": "Na 66%, F 30%"}, {"frequency_cm-1": 201, "symmetry": "Eg", "relative_intensity": null, "raman_active": true, "kinetic_energy": "Na 87%"}, {"frequency_cm-1": 222, "symmetry": "Eu (⊥ c)", "relative_intensity": 2, "raman_active": false, "kinetic_energy": "F 91%", "motion": "bends GaF₆ groups"}, {"frequency_cm-1": 223, "symmetry": "A1g", "relative_intensity": null, "raman_active": true, "kinetic_energy": "Na 82%, F 17%"}, {"frequency_cm-1": 235, "symmetry": "A2u (∥ c)", "relative_intensity": 45, "raman_active": false, "kinetic_energy": "Na 75%, F 23%"}, {"frequency_cm-1": 262, "symmetry": "Eg", "relative_intensity": null, "raman_active": true, "kinetic_energy": "F 100%", "motion": "bends GaF₆ groups"}, {"frequency_cm-1": 265, "symmetry": "A1g", "relative_intensity": null, "raman_active": true, "kinetic_energy": "F 98%", "motion": "bends GaF₆ groups"}, {"frequency_cm-1": 272, "symmetry": "Eg", "relative_intensity": null, "raman_active": true, "kinetic_energy": "F 100%", "motion": "bends GaF₆ groups"}, {"frequency_cm-1": 275, "symmetry": "Eu (⊥ c)", "relative_intensity": 89, "raman_active": false, "kinetic_energy": "F 63%, Ga 37%", "motion": "bends GaF₆ groups"}, {"frequency_cm-1": 284, "symmetry": "Eu (⊥ c)", "relative_intensity": 1, "raman_active": false, "kinetic_energy": "F 55%, Ga 35%", "motion": "bends GaF₆ groups"}, {"frequency_cm-1": 287, "symmetry": "A2u (∥ c)", "relative_intensity": 15, "raman_active": false, "kinetic_energy": "F 49%, Ga 41%", "motion": "bends GaF₆ groups"}, {"frequency_cm-1": 314, "symmetry": "A1g", "relative_intensity": null, "raman_active": true, "kinetic_energy": "F 86%", "motion": "bends GaF₆ groups"}, {"frequency_cm-1": 327, "symmetry": "A2u (∥ c)", "relative_intensity": 9, "raman_active": false, "kinetic_energy": "F 77%, Ga 22%", "motion": "bends GaF₆ groups"}, {"frequency_cm-1": 357, "symmetry": "Eg", "relative_intensity": null, "raman_active": true, "kinetic_energy": "F 99%", "motion": "stretches Ga–F antisymmetrically"}, {"frequency_cm-1": 366, "symmetry": "Eg", "relative_intensity": null, "raman_active": true, "kinetic_energy": "F 99%", "motion": "stretches Ga–F antisymmetrically"}, {"frequency_cm-1": 452, "symmetry": "Eu (⊥ c)", "relative_intensity": 100, "raman_active": false, "kinetic_energy": "F 74%, Ga 25%", "motion": "stretches Ga–F antisymmetrically"}, {"frequency_cm-1": 461, "symmetry": "Eu (⊥ c)", "relative_intensity": 16, "raman_active": false, "kinetic_energy": "F 77%, Ga 23%", "motion": "stretches Ga–F antisymmetrically"}, {"frequency_cm-1": 468, "symmetry": "A2u (∥ c)", "relative_intensity": 47, "raman_active": false, "kinetic_energy": "F 78%, Ga 22%", "motion": "stretches Ga–F antisymmetrically"}, {"frequency_cm-1": 506, "symmetry": "A2u (∥ c)", "relative_intensity": 1, "raman_active": false, "kinetic_energy": "F 69%, Ga 30%", "motion": "stretches Ga–F antisymmetrically"}, {"frequency_cm-1": 511, "symmetry": "A1g", "relative_intensity": null, "raman_active": true, "kinetic_energy": "F 100%", "motion": "stretches Ga–F symmetrically"}, {"frequency_cm-1": 521, "symmetry": "A1g", "relative_intensity": null, "raman_active": true, "kinetic_energy": "F 99%", "motion": "stretches Ga–F symmetrically"}]}, "ground_state": {"method": "r²SCAN", "program": "dft", "energy_above_hull_meV_per_atom": 0, "magnetic_order": "none"}, "notes_on_the_results": {"notes": ["The second strongest line, at 275 cm⁻¹, is 89% as strong as the strongest, so a small error could make them change places.", "The Born charges, as means over directions and each element's atoms, are 1.35 for Cs, 1.12 for Na, 2.91 for Ga and −1.12 for F."]}, "run_times": {"this_property": ["r²SCAN DFPT Γ-point phonons, permittivity and Born charges with their ground state (20 atoms, 32 k-points, further k-points of its own for the field's response): 38 s on 16 vCPUs (AMD EPYC)."]}}